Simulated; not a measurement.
{"formula": "Rb2PbCeS4", "space_group": "P2/m", "property": "relaxed structure and formation energy", "method": {"name": "r²SCAN+rVV10", "program": "dft", "known_error": "On compounds with a large volume per atom in our tests, it missed measured formation enthalpies by 0.06 eV per atom and volumes by 1.7% on average. Its competing phases and elements may have used any of our builds. Put on one zero, their energies agreed within 0.13 meV per atom in nine of ten, but about one magnetic run in fifty ended in another state."}, "notes": ["A learned potential took the relaxation's first steps, and DFT finished it. No distortion of lower symmetry was looked for, except any that an order of spins or orbitals brings, so the crystal may be unstable against one.", "The values with spin–orbit coupling rest on a further run, with no atom moved. All the others leave it out. In our tests on four compounds of Pb, formation energies lay 0.12 eV per atom below measured enthalpies on average without the coupling, and 0.03 below with it.", "The hull is built from a list of measured and predicted phases of these elements, in the same method. Most of those were relaxed by a learned potential and then loosely by DFT, which in a few left the potential's cell as it was.", "Without spin–orbit coupling, which lowers free atoms of Tl, Pb, Bi and Po, the cohesive energy is too high.", "A label such as Rb1 counts that element's sites, in the structure's order.", "The formation energy is relative to bcc Rb, fcc Pb, fcc Ce and orthorhombic S₈.", "Our list of phases has no other structure of this formula, so none was compared.", "r²SCAN leaves the 4f electron of trivalent Ce at the Fermi level, which can make an insulator a metal. A partly filled 4f shell has several states in r²SCAN, and a calculation can end in one that is up to 0.1 eV per atom above the lowest.", "Without spin–orbit coupling, the gap in r²SCAN+rVV10 of a compound of Pb, Bi or Po can be far wider than the real one, as it is in PbTe and Bi₂Te₃.", "With spin–orbit coupling a gap in r²SCAN+rVV10 is usually too narrow, so it needn't be nearer the real one than the gap without."], "caution": "Some of these results are doubtful; see the notes after them.", "structure": {"cell": {"a": 7.334, "b": 4.205, "c": 7.897, "beta": 107.48}, "sites": [["Rb", "1a", 0, 0, 0], ["Rb", "1e", 0.5, 0.5, 0], ["Pb", "1f", 0, 0.5, 0.5], ["Ce", "1g", 0.5, 0, 0.5], ["S", "2m", 0.2592, 0, 0.6999], ["S", "2n", 0.2855, 0.5, 0.3042]], "relaxed_in": "r²SCAN+rVV10", "before_relaxation": {"source": "a calculated one from the Alexandria database", "space_group": "P2/m", "cell": {"a": 7.409, "b": 4.258, "c": 7.986, "beta": 107.56}, "sites": [["Rb", "1a", 0, 0, 0], ["Rb", "1e", 0.5, 0.5, 0], ["Pb", "1f", 0, 0.5, 0.5], ["Ce", "1g", 0.5, 0, 0.5], ["S", "2m", 0.2602, 0, 0.698], ["S", "2n", 0.2877, 0.5, 0.3067]]}}, "values": {"formation_energy_eV_per_atom": -1.543, "energy_above_hull_meV_per_atom": 1, "cohesive_energy_eV_per_atom": 4.22, "band_gap_eV": 0.66, "gap_is_direct": false, "least_direct_gap_eV": 0.7, "density_g_per_cm3": 4.62, "volume_Å3_per_atom": 29.03, "magnetic_order": "none", "formation_energy_with_spin_orbit_eV_per_atom": -1.513, "band_gap_with_spin_orbit_eV": 0.5, "least_direct_gap_with_spin_orbit_eV": 0.57, "dimensions_of_bonding": 3, "is_polar": false, "nearest_neighbours_Å": {"Ce–S": 2.7, "Pb–S": 2.95, "Rb–S": 3.24}, "neighbours": {"Rb1": "6 S (4 at 3.40 and 2 at 3.45 Å) [RbS₆ octahedron, angles 76 to 104°]", "Rb2": "6 S (2 at 3.24 and 4 at 3.26 Å) [RbS₆ octahedron, angles 75 to 105°]", "Pb": "6 S at 2.95 Å [PbS₆ octahedron, angles 81 to 99°]", "Ce": "6 S (2 at 2.70 and 4 at 2.80 Å) [CeS₆ octahedron, angles 83 to 97°]", "S1": "1 Ce at 2.70 Å, 2 Pb at 2.95 Å and 3 Rb (2 at 3.26 and 1 at 3.45 Å)", "S2": "2 Ce at 2.80 Å, 1 Pb at 2.95 Å and 3 Rb (1 at 3.24 and 2 at 3.40 Å)"}, "lowest_mixture_of_other_formulas": [{"formula": "Rb3PbCe2S6", "space_group": "C2/m", "share_of_atoms": 0.75, "formation_energy_eV_per_atom": -1.76, "structure_is_from": "Alexandria"}, {"formula": "Rb2Pb2S3", "space_group": "C2/c", "share_of_atoms": 0.109, "formation_energy_eV_per_atom": -0.96, "structure_is_from": "OQMD"}, {"formula": "Rb2S3", "space_group": "Cmc2_1", "share_of_atoms": 0.078, "formation_energy_eV_per_atom": -0.976, "structure_is_from": "the Materials Project"}, {"formula": "PbS", "space_group": "Fm-3m", "share_of_atoms": 0.062, "formation_energy_eV_per_atom": -0.671, "structure_is_from": "the Materials Project"}], "energy_above_that_mixture_meV_per_atom": 1}, "notes_on_the_results": {"notes": ["With a gap as narrow as this crystal's, r²SCAN+rVV10 can put the wrong valley lowest, as it does in Ge.", "Through its 6 S, Pb shares edges with 2 Pb and 4 Ce. Through its 6 S, Ce shares edges with 4 Pb and 2 Ce. That count leaves out Rb.", "The relaxed crystal is itself among the listed phases, one from Alexandria.", "No moments survive from a start with parallel spins.", "The band gap is indirect, from the zone-boundary point k = (0.5, 0, 0) to the zone-boundary point k = (0.5, 0.5, 0). The least direct gap lies at the zone-boundary point k = (0.5, 0, 0). Here k is in the reciprocal axes of the conventional cell.", "Spin–orbit coupling changes the gap by at most a third, and on average narrows the direct gaps by under a third of the least one, so the bands are taken not to be inverted by it.", "Its Ce comes out tetravalent, with no moment, which is doubtful in a compound without N, O, F or Cl: in our tests Ce was trivalent in all 30 such compounds that had a gap and a measured structure, though most of their formulas ask for that. So the real crystal, if it exists, may have moments on Ce, and then a narrower gap or none, whatever the method's usual error."]}, "run_times": {"relaxation_and_ground_state": ["The learned potential PET-MAD, first guess at the structure, which DFT may not use (8 atoms): 11 s on 4 vCPUs (Intel Xeon).", "r²SCAN+rVV10 single point, 4 runs (8 atoms): from 8 s (54 k-points) to 18 s (192 k-points) on 4 vCPUs, summing to 50 s.", "r²SCAN+rVV10 relaxation (8 atoms, 80 k-points, 7 steps): 10 s on 16 vCPUs (Intel Xeon).", "r²SCAN+rVV10 single point with band energies, 2 runs (8 atoms, 100 k-points): 8 s (bands at 182 k-points) and 8 s (bands at 53 k-points) on 16 vCPUs (AMD EPYC).", "r²SCAN+rVV10 single point with band energies (8 atoms, 100 k-points, bands at 11 k-points): 11 s on 4 vCPUs (Intel Xeon).", "r²SCAN+rVV10+SOC single point with band energies, 2 runs (8 atoms, 54 k-points): 11 s (with a search for the band edges over many further k-points) and 28 s (bands at 12 k-points) on 16 vCPUs.", "Together these used 22 vCPU-minutes."]}}